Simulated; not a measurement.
{"formula": "Tb2CBrCl", "space_group": "P3m1", "property": "effective masses", "method": {"name": "r²SCAN+rVV10 without spin–orbit coupling or phonons, as the bare bands' conductivity masses, averaged over each edge's carriers at 300 K", "program": "Our DFT code and BoltzTraP2 26.3.1", "known_error": "We have no test with 4f electrons in the core, and in our tests against HSE06 with spin–orbit coupling, r²SCAN's mean masses were 8% off for the electrons of 12 semiconductors and 13% off for the holes of nine, which were mostly too light."}, "notes": ["A carrier's mass is the harmonic mean over directions.", "The distance to the next band is the least at one k-point, among the states within 0.1 eV of the edge.", "Real 4f levels, which are left out, can lie within the gap, and then take the place of a band edge.", "The remaining notes are on the crystal's structure and ground state.", "Tb is calculated as trivalent, with its 4f electrons held in the core, so their moment and levels are left out. Its PAW file is pslibrary's, regenerated with an added f projector that was set by agreement with VASP."], "caution": "Some of these results are doubtful; see the notes after them.", "structure": {"cell": {"a": 3.737, "c": 9.464}, "sites": [["Tb", "1a", 0, 0, 0], ["Tb", "1b", "1/3", "2/3", 0.2849], ["C", "1c", "2/3", "1/3", 0.1428], ["Br", "1a", 0, 0, 0.4893], ["Cl", "1b", "1/3", "2/3", 0.8176]], "relaxed_in": "r²SCAN+rVV10", "starting_structure": "a calculated one from the Open Quantum Materials Database"}, "values": {"electron_mass_mₑ": 0.47, "electron_masses_by_direction_mₑ": {"in the ab plane": 0.34, "along c": 2.1}, "electron_density_of_states_mass_mₑ": 1.5, "effective_density_of_conduction_states_at_300_K_per_cm3": 4.5e+19, "conduction_bottom_at": "M", "distance_to_the_next_conduction_band_eV": 3.4, "hole_mass_mₑ": 1.3, "hole_masses_by_direction_mₑ": {"in the ab plane": 0.85, "along c": 34}, "hole_density_of_states_mass_mₑ": 7.0, "effective_density_of_valence_states_at_300_K_per_cm3": 4.6e+20, "valence_top_at": "L", "distance_to_the_next_valence_band_eV": 0.0}, "ground_state": {"method": "r²SCAN+rVV10", "program": "our DFT code", "energy_above_hull_meV_per_atom": 1, "magnetic_order_without_4f_moments": "none"}, "notes_on_the_results": {"notes": ["HSE06 puts the valence top at Γ, so the holes' masses may differ from these.", "The remaining notes are on the crystal's structure and ground state.", "At its size, the gap in r²SCAN+rVV10 is typically 20 to 40% too narrow, by our tests, and can be under half the real one."]}, "run_times": {"this_property": ["Our DFT code, r²SCAN+rVV10 single point with band energies, 3 runs (5 atoms, 72 k-points): from 15 s (bands at 68 k-points) to 21 s (bands at 252 k-points) on 4 vCPUs (Intel Xeon), summing to 54 s.", "Our DFT code, r²SCAN+rVV10 single point with band energies, 2 runs (5 atoms, 72 k-points, bands at 320 k-points): 4 to 5 s each on 16 vCPUs (AMD EPYC).", "BoltzTraP2, band interpolation and Boltzmann transport (5 atoms, 3 bands, 544 irreducible k-points): 10 s on 4 vCPUs (AMD EPYC).", "Together these used 6.7 vCPU-minutes."]}}